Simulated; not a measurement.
{"formula": "PtOF2", "space_group": "Pca2_1", "property": "point defect", "of": {"defect": "N on O's site"}, "method": {"name": "r²SCAN+rVV10 supercell at one k-point, searched from several starting structures in PBEsol, corrected for its size, and set against HSE06's band edges", "program": "VASP 6.6.1, with our DFT code for the band edges and the permittivity, our DFT code for the search for higher spins, and pydefect 0.10.1 for the correction", "known_error": "Twenty-four acceptors' levels were 0.26 eV from measured ones on average, and mostly too deep; formation energies were 0.5 eV off for Schottky and Frenkel pairs, nearly all in halides, and a like calculation of neutral oxygen vacancies was 0.8 eV off."}, "notes": ["Charges from +1 to −1 were calculated, in a supercell of 64 atoms whose images lie 9.8 Å apart. There, at one mean-value k-point, away from Γ, VASP relaxed ten defect structures with PBEsol, and then, with r²SCAN+rVV10, the best at each charge that the defect held. A relaxation stops, often at its first step in the second functional, once it is predicted to gain under 4 meV more in the first or 8 meV in the second, and that gain is counted. One that runs out of steps may have up to 50 meV left. The size correction (after Kumagai and Oba) uses a static permittivity of 4.4 to 8.6 by axis.", "Only the nearest neighbours are listed, so longer bonds may be left out. In such a compound of Pt, HSE06's gap may be too wide as well as too narrow, and the levels' depths err with it. The edges' error also passes into the formation energies of charged states, and of those with a shallow or localised carrier.", "The remaining notes are on the crystal's structure and ground state.", "With spin–orbit coupling a gap in r²SCAN+rVV10 is usually too narrow, so it needn't be nearer the real one than the gap without."], "caution": "Some of these results are doubtful; see the notes after them.", "structure": {"cell": {"a": 4.895, "b": 7.478, "c": 4.938}, "sites": [["Pt", "4a", 0.007, 0.1625, 0], ["O", "4a", 0.1461, 0.0721, 0.3508], ["F", "4a", 0.1541, 0.3816, 0.1218], ["F", "4a", 0.1644, 0.7339, 0.1675]], "relaxed_in": "r²SCAN+rVV10", "starting_structure": "a calculated one from the Open Quantum Materials Database"}, "values": {"host_band_gap_eV": 2.42, "stable_charges": null, "transition_levels": [{"charges": "+1/0", "above_valence_band_eV": null, "below_conduction_band_eV": null}], "formation_energy_with_fermi_level_at_valence_band_top_eV": {"+1": null, "0": 2.06, "-1": 4.56}, "formation_energy_with_fermi_level_in_mid_gap_eV": 2.06, "growth_for_these_energies": {"chemical_potentials_from_elements_at_0_K_eV": {"N": -1.03, "O": -0.94}, "in_equilibrium_with": ["the phases into which the crystal would decompose, in its place", "N₂ gas at 1000 K and 1 bar", "solid PtO₂ from the Materials Project", "solid Pt₃O₄ from the Materials Project"]}, "unpaired_electrons": {"+1": null, "0": 1}}, "ground_state": {"method": "r²SCAN+rVV10", "program": "our DFT code", "energy_above_hull_meV_per_atom": 40, "magnetic_order": "none"}, "notes_on_the_results": {"notes": ["Aligned by the mean electrostatic potential, HSE06's valence-band top lies 1.04 eV below r²SCAN+rVV10's, and its conduction-band bottom 0.42 eV above r²SCAN+rVV10's, whose gap is 0.95 eV with the supercell's settings. These values leave out spin–orbit coupling, which narrows the ground state's gap by 0.18 eV. Unless it is said below, a deep level stays put while those edges move, so its depth changes by that edge's shift.", "No negative state was found to be stable in the gap (though the crossing (0/−1) lies only 0.08 eV inside the conduction band).", "At a charge of 0, with one unpaired electron and 67% of the atoms' spin on one N, it has 3 Pt at 1.94 to 2.00 Å, where O had 3 Pt at 1.97 to 2.04 Å. At a charge of +1, it has 3 Pt at 1.91 to 1.96 Å, where O had 3 Pt at 1.97 to 2.04 Å.", "By these energies the crystal can't form from F₂ and O₂ at 1000 K and 1 bar (−1.09 eV for F and −1.10 eV for O), so, of the growths that its competing phases allow, the one that needs the least of those gases is taken, whether or not it is the best. These energies put the crystal 40 meV per atom above its competing phases of other formulas, so it is taken as level with them, which narrows the chemical potentials' range or fixes them.", "Where a closed shell's last filled and first empty orbitals lay close in energy and were at least partly localised, our DFT code relaxed it in r²SCAN+rVV10 both without spin and as a triplet. For the charge of +1, where they lay 0.12 eV apart, the triplet puts a hole into the valence band, and so isn't counted as a state of the defect; its total energy is 0.04 eV lower than the closed shell's. With the true, wider gap the defect might hold such a triplet, so the spin at +1 is unsure in r²SCAN+rVV10. For the charge of −1, where they lay 0.32 eV apart, the triplet puts an electron into the conduction band, and so isn't counted as a state of the defect; its total energy is 0.13 eV lower than the closed shell's. With the true, wider gap the defect might hold such a triplet, so the spin at −1 is unsure in r²SCAN+rVV10. No state with opposed spins and no net moment was sought.", "Not every starting structure settled in the search for a distortion that traps a hole at a charge of −1, so a lower state at a charge of 0 may have been missed.", "This method gives each carrier all of its band edge's move from r²SCAN to HSE06, or none of it, though a carrier may really take a part. Carriers that several atoms near the defect share are given none, which may leave the calculated state too low at a charge of +1. So the energy at a charge of +1 turns on that, and isn't settled. That leaves the list of stable charges and the level (+1/0) unsettled.", "With two or more holes, this defect may have a lower structure than the search found, since the atoms around it can then bond or move in more ways than were tried. So the values that this is likeliest to change aren't given, and the others are for the structures that were found.", "The remaining notes are on the crystal's structure and ground state.", "In our tests on compounds of Rh, Ir, Pd, Pt or Au with oxygen or a halogen, so narrow a gap in r²SCAN+rVV10 was typically 45 to 65% narrower than HSE06's, which may itself be too wide."]}, "run_times": {"this_property": ["Our DFT code, r²SCAN single point, 2 runs (16 atoms): 10 s (75 k-points) and 19 s (216 k-points) on 4 vCPUs (AMD EPYC).", "Our DFT code, r²SCAN single point with band energies (16 atoms, 75 k-points, bands at 95 k-points): 14 s on 16 vCPUs (AMD EPYC).", "Our DFT code, r²SCAN single point with band energies (16 atoms, 75 k-points, bands at 28 k-points): 15 s on 4 vCPUs (AMD EPYC).", "Our DFT code, HSE06 single point with band energies (16 atoms, 96 k-points, bands at 1 k-point): 93 s on 16 vCPUs (AMD EPYC).", "Our DFT code, r²SCAN single point with band energies (16 atoms, 96 k-points, bands at 4 k-points): 16 s on 4 vCPUs (AMD EPYC).", "Our DFT code, r²SCAN DFPT Γ-point phonons, permittivity and Born charges with their ground state (16 atoms, 150 k-points, further k-points of its own for the field's response): 90 s on 16 vCPUs (AMD EPYC).", "pydefect, finite-size charge corrections, 10 runs: 2 to 5 s each on 4 vCPUs, summing to 24 s.", "Our DFT code, r²SCAN+rVV10 relaxation of a supercell's atoms, to compare its spins, 4 runs (64 atoms, 1 k-point, 5 steps): from 1.8 min to 4.9 min (spin-polarised) on 4 vCPUs (Intel Xeon), summing to 13 min.", "Its runs, timed or not, include those on the perfect crystal, and any on an element, but not those behind its hull of competing phases."]}}